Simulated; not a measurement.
{"formula": "Pd4BiAs", "space_group": "P2_1/m", "property": "relaxed structure and formation energy", "method": {"name": "r²SCAN", "program": "dft", "known_error": "On compounds other than oxides and halides in our tests, it missed measured formation enthalpies by 0.06 eV per atom and volumes by 1.6% on average. Its competing phases and elements may have used any of our builds. Put on one zero, their energies agreed within 0.13 meV per atom in nine of ten, but about one magnetic run in fifty ended in another state."}, "notes": ["A learned potential took the relaxation's first steps, and DFT finished it. No distortion of lower symmetry was looked for, except any that an order of spins or orbitals brings, so the crystal may be unstable against one.", "The values with spin–orbit coupling rest on a further run, with no atom moved. All the others leave it out. In our tests on four compounds of Pb, formation energies lay 0.12 eV per atom below measured enthalpies on average without the coupling, and 0.03 below with it.", "The hull is built from a list of measured and predicted phases of these elements, in the same method. Most of those were relaxed by a learned potential and then loosely by DFT, which in a few left the potential's cell as it was.", "In our tests the cohesive energies of 22 transition metals missed by 0.4 eV per atom on average, and a compound carries its elements' errors in proportion.", "Without spin–orbit coupling, which lowers free atoms of Tl, Pb, Bi and Po, the cohesive energy is too high.", "The states at the Fermi level are averaged over about 0.1 eV.", "A label such as Pd1 counts that element's sites, in the structure's order.", "The formation energy is relative to fcc Pd (ferromagnetic in r²SCAN, unlike the real metal; the moments lower that metal by about 10 meV per Pd atom), rhombohedral Bi and black As (not its usual form).", "Our list of phases has no other structure of this formula, so none was compared."], "values": {"formation_energy_eV_per_atom": -0.262, "energy_above_hull_meV_per_atom": 83, "cohesive_energy_eV_per_atom": 3.85, "band_gap_eV": 0.0, "states_at_fermi_level_per_eV_per_atom": 0.44, "unenhanced_sommerfeld_coefficient_mJ_per_K2_per_mol_of_atoms": 1.05, "density_g_per_cm3": 11.3, "volume_Å3_per_atom": 17.38, "magnetic_order": "none", "formation_energy_with_spin_orbit_eV_per_atom": -0.228, "band_gap_with_spin_orbit_eV": 0.0, "states_at_fermi_level_with_spin_orbit_per_eV_per_atom": 0.45, "dimensions_of_bonding": 3, "is_polar": false, "nearest_neighbours_Å": {"Pd–As": 2.41, "Pd–Bi": 2.81}, "neighbours": {"Pd1": "4 As (1 at 2.41, 1 at 2.57 and 2 at 3.07 Å), 1 Bi at 2.81 Å and 6 Pd (2 at 2.94, 2 at 2.98 and 2 at 3.02 Å)", "Pd2": "1 As at 2.47 Å, 4 Bi (2 at 2.88 and 2 at 3.00 Å) and 4 Pd (2 at 2.89 and 2 at 2.94 Å)", "Pd3": "2 As at 2.50 and 2.58 Å, 7 Pd at 2.80 to 3.05 Å and 3 Bi (1 at 2.99, 1 at 3.11 and 1 at 3.12 Å)", "Bi": "11 Pd at 2.81 to 3.12 Å", "As": "9 Pd (7 at 2.41 to 2.58 and 2 at 3.07 Å)"}, "shortest_distances_of_other_pairs_Å": {"Bi–Bi": 3.86}, "lowest_mixture_of_other_formulas": [{"formula": "Pd3As", "space_group": "I-4", "share_of_atoms": 0.667, "formation_energy_eV_per_atom": -0.368, "structure_is_from": "the Materials Project"}, {"formula": "PdBi", "space_group": "P6_3/mmc", "share_of_atoms": 0.333, "formation_energy_eV_per_atom": -0.298, "structure_is_from": "the Materials Project"}], "energy_above_that_mixture_meV_per_atom": 83}, "structure": {"cell": {"a": 4.65, "b": 5.85, "c": 7.742, "beta": 97.96}, "sites": [["Pd", "2e", 0.1581, 0.25, 0.0664], ["Pd", "2e", 0.7893, 0.25, 0.6546], ["Pd", "4f", 0.3091, 0.511, 0.7674], ["Bi", "2e", 0.2375, 0.25, 0.4325], ["As", "2e", 0.6491, 0.25, 0.9508]], "relaxed_in": "r²SCAN", "before_relaxation": {"source": "a calculated one from the Alexandria database", "space_group": "P2_1/m", "cell": {"a": 4.72, "b": 5.828, "c": 7.837, "beta": 97.58}, "sites": [["Pd", "2e", 0.158, 0.25, 0.0662], ["Pd", "2e", 0.7912, 0.25, 0.6543], ["Pd", "4f", 0.3099, 0.5095, 0.7659], ["Bi", "2e", 0.2411, 0.25, 0.4322], ["As", "2e", 0.6516, 0.25, 0.9516]]}}, "notes_on_the_results": {"notes": ["Through its 4 As, Pd1 shares edges with 8 Pd, and corners with 16 Pd (Pd–As–Pd 74 to 145°). Through its 1 As, Pd2 shares corners with 8 Pd (Pd–As–Pd 73 to 142°). Through its 2 As, Pd3 shares edges with 3 Pd, and corners with 10 Pd (Pd–As–Pd 66 to 142°). That count leaves out Bi.", "No lower state came from starting with parallel spins."]}, "run_times": {"relaxation_and_ground_state": ["The learned potential PET-MAD, first guess at the structure, which DFT may not use (12 atoms): 13 s on 4 vCPUs (AMD EPYC).", "r²SCAN single point, 2 runs (12 atoms): 19 s (40 k-points, spin-polarised) and 19 s (180 k-points, light settings) on 4 vCPUs (Intel Xeon).", "r²SCAN single point, 3 runs (12 atoms): from 11 s to 31 s (both of those: 180 k-points, spin-polarised, light settings) on 16 vCPUs (Intel Xeon), summing to 62 s.", "r²SCAN relaxation (12 atoms, 200 k-points, 6 steps): 18 s on 16 vCPUs (Intel Xeon).", "r²SCAN single point with band energies (12 atoms, 224 k-points, bands at 314 k-points): 20 s on 16 vCPUs (Intel Xeon).", "r²SCAN single point with density of states (12 atoms, 96 k-points, 768-point k-mesh for the density of states): 32 s on 16 vCPUs (Intel Xeon).", "r²SCAN+SOC single point with density of states (12 atoms, 96 k-points, 768-point k-mesh for the density of states): 80 s on 16 vCPUs (Intel Xeon).", "Together these used 60 vCPU-minutes."]}}